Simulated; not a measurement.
{"material": "amorphous Ca₀.₆Ti₀.₄O₁.₄ on 4H-SiC", "family": "amorphous insulators on GaN and silicon carbide", "design": {"channel": "4H-SiC", "host": "Ca", "guest": "Ti", "share": 0.4, "nitrogen": 0}, "what": "one periodic stack of amorphous Ca₀.₆Ti₀.₄O₁.₄ and 4H-SiC(0001), with two interfaces", "formula": "Ca25Ti17C120H24O71Si120", "method": "Quenched from the melt with the learned potential PET-MAD, and partly relaxed in r²SCAN with the channel's inner planes held. The barriers use this stack's line-up, HSE06 edges for the channel, and dielectric-dependent PBE0 edges for the vibrating glass. The channel is two mirrored halves, whose backs are capped with hydrogen and face each other across a gap.", "check_against_measurements": {"summary": "Barriers for holes were compared with 18 photoemission values from three groups, mostly of simple oxides on GaN. A change of insulator within one group's values was 0.63 eV off, against 1.03 eV for predicting no change, but among the metal oxides alone it was hardly better than predicting no change. Barriers for electrons failed the same check (1.6 eV off, no better than no change), and oxynitrides, the interface's own dipole and the other properties are unchecked.", "properties": {"barrier for holes": {"bar": "missed, with an error in a change of 0.63 eV, where 0.5 was allowed and predicting no change gives 1.03", "least_change_taken_as_resolved": "0.65 eV"}}, "failed": {"barrier for electrons": "an error in a change of 1.63 eV, against a bar of 0.50 and 1.60 for predicting no change"}}, "known_limit": "Against 12 measured cases on GaN and SiC, ten of this method's conduction edges were within about 0.8 eV, as often high as low. MgO's was about 3 eV too low, and that of an oxide of Al and Ti 1.5 eV too high. So a change in the barrier for electrons between insulators was no better than predicting none.", "caveats": ["By our own rule, a cell is partly crystallised if its cations' strongest Bragg peak is over half a perfect crystal's. Glassy ones have 0.15 to 0.4 of it, and some lie between.", "The hybrid's gaps of these glasses can miss those of real films by about 2 eV either way. Silica's is 9.9 eV against a measured 8.9 (Afanas'ev and Stesmans, 2000), and MgO's barriers on GaN are 2.3 eV for holes and 0.1 for electrons, against a measured 1.2 and 2.8 (Supardan and colleagues, 2019)."], "quench_ps": 13.8, "partly_crystallised": false, "strongest_bragg_peak_of_the_cations": 0.207, "barriers_ev": {"electrons": -0.074, "holes": 2.895}, "r2scan_gap_at_one_k_point_ev": 1.232, "largest_force_left_ev_angstrom": 0.544, "structure_from_learned_potential": {"lattice_angstrom": [[9.228, 5.328, 0.0], [-9.228, 5.328, 0.0], [0.0, 0.0, 47.228]], "sites_fractional": [["Si", 0.9979, 0.4987, 0.581], ["Si", 0.1647, 0.8371, 0.5817], ["Si", 0.9931, 0.995, 0.5782], ["Si", 0.1632, 0.3311, 0.5799], ["Si", 0.331, 0.667, 0.5821], ["Si", 0.3266, 0.1678, 0.5797], ["Si", 0.4995, 0.5013, 0.5816], ["Si", 0.6643, 0.8357, 0.5813], ["Si", 0.4971, 0.001, 0.582], ["Si", 0.6621, 0.3305, 0.5812], ["Si", 0.8327, 0.6654, 0.5816], ["Si", 0.834, 0.1683, 0.5791], ["C", 0.1643, 0.6674, 0.5681], ["C", 0.3321, 0.0028, 0.5676], ["C", 0.1608, 0.165, 0.5662], ["C", 0.3309, 0.4992, 0.5679], ["C", 0.4966, 0.8336, 0.568], ["C", 0.4966, 0.3332, 0.5675], ["C", 0.6662, 0.6681, 0.5679], ["C", 0.8299, 0.9996, 0.5663], ["C", 0.6647, 0.1657, 0.5673], ["C", 0.8309, 0.4979, 0.5678], ["C", 0.9969, 0.8311, 0.5668], ["C", 0.0005, 0.3353, 0.5666], ["Si", 0.1663, 0.6669, 0.5278], ["Si", 0.3334, 0.0004, 0.5275], ["Si", 0.1658, 0.1665, 0.5265], ["Si", 0.333, 0.5001, 0.5275], ["Si", 0.4991, 0.8333, 0.5277], ["Si", 0.4996, 0.3334, 0.5273], ["Si", 0.6666, 0.6669, 0.5277], ["Si", 0.8322, 0.9995, 0.5267], ["Si", 0.6659, 0.1663, 0.5273], ["Si", 0.833, 0.4997, 0.5275], ["Si", 0.9993, 0.8324, 0.527], ["Si", 0.0004, 0.3342, 0.5268], ["C", 0.1667, 0.5, 0.5137], ["C", 0.3333, 0.8333, 0.5137], ["C", 0.1667, 1.0, 0.5137], ["C", 0.3333, 0.3333, 0.5137], ["C", 0.5, 0.6667, 0.5137], ["C", 0.5, 0.1667, 0.5137], ["C", 0.6667, 0.5, 0.5137], ["C", 0.8333, 0.8333, 0.5137], ["C", 0.6667, 1.0, 0.5137], ["C", 0.8333, 0.3333, 0.5137], ["C", 0.0, 0.6667, 0.5137], ["C", 0.0, 0.1667, 0.5137], ["Si", 0.1667, 0.5, 0.4736], ["Si", 0.3333, 0.8333, 0.4736], ["Si", 0.1667, 1.0, 0.4736], ["Si", 0.3333, 0.3333, 0.4736], ["Si", 0.5, 0.6667, 0.4736], ["Si", 0.5, 0.1667, 0.4736], ["Si", 0.6667, 0.5, 0.4736], ["Si", 0.8333, 0.8333, 0.4736], ["Si", 0.6667, 1.0, 0.4736], ["Si", 0.8333, 0.3333, 0.4736], ["Si", 0.0, 0.6667, 0.4736], ["Si", 0.0, 0.1667, 0.4736], ["C", 0.1667, 0.6667, 0.4603], ["C", 0.3333, 0.0, 0.4603], ["C", 0.1667, 0.1667, 0.4603], ["C", 0.3333, 0.5, 0.4603], ["C", 0.5, 0.8333, 0.4603], ["C", 0.5, 0.3333, 0.4603], ["C", 0.6667, 0.6667, 0.4603], ["C", 0.8333, 0.0, 0.4603], ["C", 0.6667, 0.1667, 0.4603], ["C", 0.8333, 0.5, 0.4603], ["C", 0.0, 0.8333, 0.4603], ["C", 0.0, 0.3333, 0.4603], ["Si", 0.1667, 0.6667, 0.4203], ["Si", 0.3333, 0.0, 0.4203], ["Si", 0.1667, 0.1667, 0.4203], ["Si", 0.3333, 0.5, 0.4203], ["Si", 0.5, 0.8333, 0.4203], ["Si", 0.5, 0.3333, 0.4203], ["Si", 0.6667, 0.6667, 0.4203], ["Si", 0.8333, 0.0, 0.4203], ["Si", 0.6667, 0.1667, 0.4203], ["Si", 0.8333, 0.5, 0.4203], ["Si", 0.0, 0.8333, 0.4203], ["Si", 0.0, 0.3333, 0.4203], ["C", 1.0, 0.5, 0.4071], ["C", 0.1667, 0.8333, 0.4071], ["C", 0.0, 0.0, 0.4071], ["C", 0.1667, 0.3333, 0.4071], ["C", 0.3333, 0.6667, 0.4071], ["C", 0.3333, 0.1667, 0.4071], ["C", 0.5, 0.5, 0.4071], ["C", 0.6667, 0.8333, 0.4071], ["C", 0.5, 1.0, 0.4071], ["C", 0.6667, 0.3333, 0.4071], ["C", 0.8333, 0.6667, 0.4071], ["C", 0.8333, 0.1667, 0.4071], ["Si", 1.0, 0.5, 0.367], ["Si", 0.1667, 0.8333, 0.367], ["Si", 0.0, 0.0, 0.367], ["Si", 0.1667, 0.3333, 0.367], ["Si", 0.3333, 0.6667, 0.367], ["Si", 0.3333, 0.1667, 0.367], ["Si", 0.5, 0.5, 0.367], ["Si", 0.6667, 0.8333, 0.367], ["Si", 0.5, 1.0, 0.367], ["Si", 0.6667, 0.3333, 0.367], ["Si", 0.8333, 0.6667, 0.367], ["Si", 0.8333, 0.1667, 0.367], ["C", 0.1667, 0.6667, 0.3537], ["C", 0.3333, 0.0, 0.3537], ["C", 0.1667, 0.1667, 0.3537], ["C", 0.3333, 0.5, 0.3537], ["C", 0.5, 0.8333, 0.3537], ["C", 0.5, 0.3333, 0.3537], ["C", 0.6667, 0.6667, 0.3537], ["C", 0.8333, 0.0, 0.3537], ["C", 0.6667, 0.1667, 0.3537], ["C", 0.8333, 0.5, 0.3537], ["C", 0.0, 0.8333, 0.3537], ["C", 0.0, 0.3333, 0.3537], ["H", 0.1667, 0.6667, 0.331], ["H", 0.3333, 0.0, 0.331], ["H", 0.1667, 0.1667, 0.331], ["H", 0.3333, 0.5, 0.331], ["H", 0.5, 0.8333, 0.331], ["H", 0.5, 0.3333, 0.331], ["H", 0.6667, 0.6667, 0.331], ["H", 0.8333, 0.0, 0.331], ["H", 0.6667, 0.1667, 0.331], ["H", 0.8333, 0.5, 0.331], ["H", 0.0, 0.8333, 0.331], ["H", 0.0, 0.3333, 0.331], ["Si", 0.0004, 0.5083, 0.999], ["Si", 0.1686, 0.8374, 0.0003], ["Si", 0.0057, 0.0054, 0.0011], ["Si", 0.1637, 0.3355, 0.0009], ["Si", 0.3371, 0.6758, 0.001], ["Si", 0.3329, 0.1686, 0.0015], ["Si", 0.4991, 0.501, 0.0], ["Si", 0.6677, 0.8379, 0.9981], ["Si", 0.5008, 0.0064, 0.9988], ["Si", 0.6684, 0.3355, 0.9987], ["Si", 0.8316, 0.6684, 0.0006], ["Si", 0.8345, 0.1687, 0.9991], ["C", 0.1681, 0.6711, 0.013], ["C", 0.333, 0.0021, 0.0138], ["C", 0.1683, 0.1722, 0.0144], ["C", 0.3334, 0.5042, 0.0131], ["C", 0.5032, 0.8396, 0.0131], ["C", 0.5013, 0.3359, 0.013], ["C", 0.665, 0.6691, 0.0125], ["C", 0.8357, 0.0018, 0.0127], ["C", 0.6683, 0.1699, 0.0129], ["C", 0.8331, 0.5027, 0.0133], ["C", 0.0008, 0.8352, 0.0135], ["C", 0.9992, 0.3392, 0.0127], ["Si", 0.1667, 0.6674, 0.0533], ["Si", 0.3334, 0.0, 0.0534], ["Si", 0.1668, 0.1676, 0.0539], ["Si", 0.3335, 0.5008, 0.0533], ["Si", 0.501, 0.8348, 0.053], ["Si", 0.5007, 0.3339, 0.0532], ["Si", 0.6662, 0.6672, 0.053], ["Si", 0.8332, 0.0001, 0.0529], ["Si", 0.6669, 0.1672, 0.0528], ["Si", 0.8332, 0.4999, 0.0532], ["Si", 0.0001, 0.8335, 0.0534], ["Si", 0.9994, 0.3345, 0.053], ["C", 0.1667, 0.5, 0.0665], ["C", 0.3333, 0.8333, 0.0665], ["C", 0.1667, 1.0, 0.0665], ["C", 0.3333, 0.3333, 0.0665], ["C", 0.5, 0.6667, 0.0665], ["C", 0.5, 0.1667, 0.0665], ["C", 0.6667, 0.5, 0.0665], ["C", 0.8333, 0.8333, 0.0665], ["C", 0.6667, 1.0, 0.0665], ["C", 0.8333, 0.3333, 0.0665], ["C", 0.0, 0.6667, 0.0665], ["C", 0.0, 0.1667, 0.0665], ["Si", 0.1667, 0.5, 0.1066], ["Si", 0.3333, 0.8333, 0.1066], ["Si", 0.1667, 1.0, 0.1066], ["Si", 0.3333, 0.3333, 0.1066], ["Si", 0.5, 0.6667, 0.1066], ["Si", 0.5, 0.1667, 0.1066], ["Si", 0.6667, 0.5, 0.1066], ["Si", 0.8333, 0.8333, 0.1066], ["Si", 0.6667, 1.0, 0.1066], ["Si", 0.8333, 0.3333, 0.1066], ["Si", 0.0, 0.6667, 0.1066], ["Si", 0.0, 0.1667, 0.1066], ["C", 0.1667, 0.6667, 0.12], ["C", 0.3333, 0.0, 0.12], ["C", 0.1667, 0.1667, 0.12], ["C", 0.3333, 0.5, 0.12], ["C", 0.5, 0.8333, 0.12], ["C", 0.5, 0.3333, 0.12], ["C", 0.6667, 0.6667, 0.12], ["C", 0.8333, 0.0, 0.12], ["C", 0.6667, 0.1667, 0.12], ["C", 0.8333, 0.5, 0.12], ["C", 0.0, 0.8333, 0.12], ["C", 0.0, 0.3333, 0.12], ["Si", 0.1667, 0.6667, 0.16], ["Si", 0.3333, 0.0, 0.16], ["Si", 0.1667, 0.1667, 0.16], ["Si", 0.3333, 0.5, 0.16], ["Si", 0.5, 0.8333, 0.16], ["Si", 0.5, 0.3333, 0.16], ["Si", 0.6667, 0.6667, 0.16], ["Si", 0.8333, 0.0, 0.16], ["Si", 0.6667, 0.1667, 0.16], ["Si", 0.8333, 0.5, 0.16], ["Si", 0.0, 0.8333, 0.16], ["Si", 0.0, 0.3333, 0.16], ["C", 1.0, 0.5, 0.1732], ["C", 0.1667, 0.8333, 0.1732], ["C", 0.0, 0.0, 0.1732], ["C", 0.1667, 0.3333, 0.1732], ["C", 0.3333, 0.6667, 0.1732], ["C", 0.3333, 0.1667, 0.1732], ["C", 0.5, 0.5, 0.1732], ["C", 0.6667, 0.8333, 0.1732], ["C", 0.5, 1.0, 0.1732], ["C", 0.6667, 0.3333, 0.1732], ["C", 0.8333, 0.6667, 0.1732], ["C", 0.8333, 0.1667, 0.1732], ["Si", 1.0, 0.5, 0.2133], ["Si", 0.1667, 0.8333, 0.2133], ["Si", 0.0, 0.0, 0.2133], ["Si", 0.1667, 0.3333, 0.2133], ["Si", 0.3333, 0.6667, 0.2133], ["Si", 0.3333, 0.1667, 0.2133], ["Si", 0.5, 0.5, 0.2133], ["Si", 0.6667, 0.8333, 0.2133], ["Si", 0.5, 1.0, 0.2133], ["Si", 0.6667, 0.3333, 0.2133], ["Si", 0.8333, 0.6667, 0.2133], ["Si", 0.8333, 0.1667, 0.2133], ["C", 0.1667, 0.6667, 0.2266], ["C", 0.3333, 0.0, 0.2266], ["C", 0.1667, 0.1667, 0.2266], ["C", 0.3333, 0.5, 0.2266], ["C", 0.5, 0.8333, 0.2266], ["C", 0.5, 0.3333, 0.2266], ["C", 0.6667, 0.6667, 0.2266], ["C", 0.8333, 0.0, 0.2266], ["C", 0.6667, 0.1667, 0.2266], ["C", 0.8333, 0.5, 0.2266], ["C", 0.0, 0.8333, 0.2266], ["C", 0.0, 0.3333, 0.2266], ["H", 0.1667, 0.6667, 0.2493], ["H", 0.3333, 0.0, 0.2493], ["H", 0.1667, 0.1667, 0.2493], ["H", 0.3333, 0.5, 0.2493], ["H", 0.5, 0.8333, 0.2493], ["H", 0.5, 0.3333, 0.2493], ["H", 0.6667, 0.6667, 0.2493], ["H", 0.8333, 0.0, 0.2493], ["H", 0.6667, 0.1667, 0.2493], ["H", 0.8333, 0.5, 0.2493], ["H", 0.0, 0.8333, 0.2493], ["H", 0.0, 0.3333, 0.2493], ["O", 0.2292, 0.8434, 0.6915], ["Ti", 0.8708, 0.16, 0.8826], ["O", 0.8517, 0.1787, 0.6134], ["Ca", 0.8109, 0.4812, 0.6443], ["O", 0.4574, 0.1821, 0.6929], ["Ca", 0.6763, 0.6845, 0.6413], ["O", 0.7596, 0.9032, 0.7837], ["O", 0.6956, 0.2616, 0.7261], ["O", 0.8447, 0.1688, 0.9651], ["O", 0.1217, 0.7935, 0.8628], ["O", 0.7979, 0.7701, 0.6971], ["O", 0.8258, 0.2758, 0.6627], ["Ti", 0.6417, 0.3782, 0.701], ["O", 0.4094, 0.1748, 0.774], ["O", 0.1656, 0.8479, 0.6154], ["O", 0.9475, 0.3392, 0.8954], ["Ti", 0.7885, 0.3129, 0.8262], ["Ti", 0.9825, 0.3199, 0.6413], ["O", 0.1629, 0.3466, 0.8433], ["O", 0.496, 0.6502, 0.6787], ["O", 0.3417, 0.6773, 0.9656], ["Ti", 0.2685, 0.027, 0.6973], ["O", 0.4991, 0.373, 0.8898], ["O", 0.8994, 0.5799, 0.7657], ["O", 0.0825, 0.3185, 0.7424], ["Ti", 0.1033, 0.1692, 0.8297], ["O", 0.0141, 0.8548, 0.9235], ["O", 0.9303, 0.996, 0.8405], ["Ca", 0.3116, 0.5526, 0.8166], ["O", 0.5525, 0.9607, 0.7502], ["O", 0.7001, 0.6913, 0.8362], ["O", 0.0125, 0.1708, 0.6606], ["O", 0.651, 0.3228, 0.6155], ["Ti", 0.6551, 0.0748, 0.7189], ["Ti", 0.5773, 0.8152, 0.7674], ["Ca", 0.3334, 0.498, 0.6443], ["O", 0.3221, 0.1572, 0.967], ["O", 0.167, 0.3431, 0.9658], ["O", 0.8357, 0.6603, 0.6161], ["Ti", 0.3206, 0.5061, 0.9509], ["O", 0.8321, 0.6679, 0.9658], ["Ca", 0.2943, 0.2853, 0.7543], ["Ti", 0.1777, 0.0038, 0.9437], ["O", 0.6679, 0.8428, 0.9637], ["O", 0.7401, 0.2337, 0.7907], ["O", 0.9955, 0.4848, 0.6165], ["O", 0.5, 0.506, 0.6159], ["Ti", 0.1739, 0.4981, 0.7576], ["O", 0.8328, 0.1941, 0.8448], ["Ca", 0.6943, 0.5177, 0.8647], ["Ti", 0.8253, 0.8385, 0.8161], ["Ca", 0.1791, 0.702, 0.643], ["O", 0.1081, 0.1572, 0.7908], ["O", 0.0345, 0.0186, 0.9666], ["Ti", 0.0031, 0.6333, 0.7973], ["O", 0.5868, 0.4632, 0.7282], ["O", 0.8459, 0.499, 0.6964], ["O", 0.2743, 0.0955, 0.9122], ["Ca", 0.059, 0.9488, 0.8783], ["O", 0.8321, 0.096, 0.7224], ["O", 0.2259, 0.1338, 0.8493], ["O", 0.1518, 0.313, 0.616], ["O", 0.6694, 0.3395, 0.9644], ["Ca", 0.3849, 0.7536, 0.7054], ["O", 0.1625, 0.8382, 0.9645], ["O", 0.1527, 0.019, 0.7276], ["O", 0.5691, 0.9734, 0.688], ["O", 0.12, 0.4712, 0.6647], ["O", 0.9913, 0.9935, 0.6137], ["Ca", 0.253, 0.3166, 0.8865], ["O", 0.6335, 0.3097, 0.8403], ["Ca", 0.4665, 0.1693, 0.6417], ["Ti", 0.6138, 0.6367, 0.705], ["O", 0.4997, 0.0106, 0.6167], ["Ca", 0.8416, 0.3324, 0.9367], ["Ca", 0.8654, 0.0054, 0.9376], ["O", 0.424, 0.9875, 0.8398], ["Ca", 0.0584, 0.5561, 0.8742], ["O", 0.9992, 0.5323, 0.9643], ["Ca", 0.5203, 0.8787, 0.9354], ["Ca", 0.9638, 0.0169, 0.6987], ["Ca", 0.1691, 0.9834, 0.7797], ["Ca", 0.0002, 0.6895, 0.7213], ["O", 0.3261, 0.6617, 0.6167], ["O", 0.2745, 0.6653, 0.8513], ["O", 0.8926, 0.563, 0.9115], ["Ti", 0.9667, 0.6768, 0.9414], ["O", 0.6724, 0.851, 0.6157], ["O", 0.7205, 0.0534, 0.9067], ["O", 0.1646, 0.6076, 0.7287], ["O", 0.0062, 0.117, 0.8964], ["O", 0.491, 0.0082, 0.965], ["Ti", 0.2617, 0.8165, 0.8387], ["Ca", 0.678, 0.0239, 0.643], ["Ca", 0.4928, 0.3167, 0.9359], ["O", 0.3016, 0.173, 0.6148], ["O", 0.3361, 0.5015, 0.7698], ["Ca", 0.6536, 0.362, 0.7662], ["O", 0.9122, 0.5187, 0.8303], ["O", 0.9557, 0.7954, 0.8019], ["Ca", 0.4948, 0.0358, 0.7942], ["O", 0.1781, 0.0585, 0.6676], ["O", 0.48, 0.4911, 0.9647], ["O", 0.1964, 0.8003, 0.7999], ["O", 0.0933, 0.5109, 0.791], ["O", 0.4631, 0.783, 0.7957], ["Ca", 0.4361, 0.163, 0.8668], ["Ti", 0.1247, 0.128, 0.635], ["Ca", 0.8993, 0.1553, 0.771], ["O", 0.315, 0.511, 0.9149], ["O", 0.6144, 0.4761, 0.6723], ["O", 0.5497, 0.7098, 0.7337], ["Ca", 0.9657, 0.3683, 0.7041]]}, "structure_after_r2scan": {"lattice_angstrom": [[9.228, 5.328, 0.0], [-9.228, 5.328, 0.0], [0.0, 0.0, 47.228]], "sites_fractional": [["Si", 0.0003, 0.497, 0.5806], ["Si", 0.1652, 0.8348, 0.5814], ["Si", 0.995, 0.9939, 0.5779], ["Si", 0.1639, 0.3287, 0.5792], ["Si", 0.3335, 0.6668, 0.5817], ["Si", 0.3291, 0.1666, 0.579], ["Si", 0.5014, 0.4991, 0.5812], ["Si", 0.6654, 0.8348, 0.5812], ["Si", 0.4981, 0.002, 0.5821], ["Si", 0.6667, 0.3316, 0.5806], ["Si", 0.8347, 0.6649, 0.5812], ["Si", 0.835, 0.1669, 0.5789], ["C", 0.1662, 0.6661, 0.5681], ["C", 0.3326, 0.0011, 0.5675], ["C", 0.1626, 0.1635, 0.566], ["C", 0.3324, 0.498, 0.568], ["C", 0.4983, 0.8342, 0.5681], ["C", 0.4992, 0.3322, 0.5673], ["C", 0.6672, 0.6672, 0.5679], ["C", 0.8313, 0.9987, 0.5664], ["C", 0.6664, 0.1653, 0.5672], ["C", 0.8341, 0.4984, 0.5675], ["C", 0.9983, 0.8304, 0.5666], ["C", 0.0011, 0.3333, 0.5664], ["Si", 0.1665, 0.6666, 0.5277], ["Si", 0.3335, 0.0001, 0.5274], ["Si", 0.166, 0.1661, 0.5263], ["Si", 0.3332, 0.4998, 0.5275], ["Si", 0.4995, 0.8336, 0.5277], ["Si", 0.5001, 0.3331, 0.5272], ["Si", 0.6668, 0.6668, 0.5276], ["Si", 0.8324, 0.9992, 0.5267], ["Si", 0.6662, 0.166, 0.5272], ["Si", 0.8337, 0.4998, 0.5273], ["Si", 0.9995, 0.8322, 0.5269], ["Si", 0.0004, 0.3338, 0.5266], ["C", 0.1667, 0.5, 0.5137], ["C", 0.3333, 0.8333, 0.5137], ["C", 0.1667, 1.0, 0.5137], ["C", 0.3333, 0.3333, 0.5137], ["C", 0.5, 0.6667, 0.5137], ["C", 0.5, 0.1667, 0.5137], ["C", 0.6667, 0.5, 0.5137], ["C", 0.8333, 0.8333, 0.5137], ["C", 0.6667, 1.0, 0.5137], ["C", 0.8333, 0.3333, 0.5137], ["C", 0.0, 0.6667, 0.5137], ["C", 0.0, 0.1667, 0.5137], ["Si", 0.1667, 0.5, 0.4736], ["Si", 0.3333, 0.8333, 0.4736], ["Si", 0.1667, 1.0, 0.4736], ["Si", 0.3333, 0.3333, 0.4736], ["Si", 0.5, 0.6667, 0.4736], ["Si", 0.5, 0.1667, 0.4736], ["Si", 0.6667, 0.5, 0.4736], ["Si", 0.8333, 0.8333, 0.4736], ["Si", 0.6667, 1.0, 0.4736], ["Si", 0.8333, 0.3333, 0.4736], ["Si", 0.0, 0.6667, 0.4736], ["Si", 0.0, 0.1667, 0.4736], ["C", 0.1667, 0.6667, 0.4603], ["C", 0.3333, 0.0, 0.4603], ["C", 0.1667, 0.1667, 0.4603], ["C", 0.3333, 0.5, 0.4603], ["C", 0.5, 0.8333, 0.4603], ["C", 0.5, 0.3333, 0.4603], ["C", 0.6667, 0.6667, 0.4603], ["C", 0.8333, 0.0, 0.4603], ["C", 0.6667, 0.1667, 0.4603], ["C", 0.8333, 0.5, 0.4603], ["C", 0.0, 0.8333, 0.4603], ["C", 0.0, 0.3333, 0.4603], ["Si", 0.1667, 0.6667, 0.4203], ["Si", 0.3333, 0.0, 0.4203], ["Si", 0.1667, 0.1667, 0.4203], ["Si", 0.3333, 0.5, 0.4203], ["Si", 0.5, 0.8333, 0.4203], ["Si", 0.5, 0.3333, 0.4203], ["Si", 0.6667, 0.6667, 0.4203], ["Si", 0.8333, 0.0, 0.4203], ["Si", 0.6667, 0.1667, 0.4203], ["Si", 0.8333, 0.5, 0.4203], ["Si", 0.0, 0.8333, 0.4203], ["Si", 0.0, 0.3333, 0.4203], ["C", 1.0, 0.5, 0.4071], ["C", 0.1667, 0.8333, 0.4071], ["C", 0.0, 0.0, 0.4071], ["C", 0.1667, 0.3333, 0.4071], ["C", 0.3333, 0.6667, 0.4071], ["C", 0.3333, 0.1667, 0.4071], ["C", 0.5, 0.5, 0.4071], ["C", 0.6667, 0.8333, 0.4071], ["C", 0.5, 1.0, 0.4071], ["C", 0.6667, 0.3333, 0.4071], ["C", 0.8333, 0.6667, 0.4071], ["C", 0.8333, 0.1667, 0.4071], ["Si", 1.0, 0.5, 0.367], ["Si", 0.1667, 0.8333, 0.367], ["Si", 0.0, 0.0, 0.367], ["Si", 0.1667, 0.3333, 0.367], ["Si", 0.3333, 0.6667, 0.367], ["Si", 0.3333, 0.1667, 0.367], ["Si", 0.5, 0.5, 0.367], ["Si", 0.6667, 0.8333, 0.367], ["Si", 0.5, 1.0, 0.367], ["Si", 0.6667, 0.3333, 0.367], ["Si", 0.8333, 0.6667, 0.367], ["Si", 0.8333, 0.1667, 0.367], ["C", 0.1667, 0.6667, 0.3537], ["C", 0.3333, 0.0, 0.3537], ["C", 0.1667, 0.1667, 0.3537], ["C", 0.3333, 0.5, 0.3537], ["C", 0.5, 0.8333, 0.3537], ["C", 0.5, 0.3333, 0.3537], ["C", 0.6667, 0.6667, 0.3537], ["C", 0.8333, 0.0, 0.3537], ["C", 0.6667, 0.1667, 0.3537], ["C", 0.8333, 0.5, 0.3537], ["C", 0.0, 0.8333, 0.3537], ["C", 0.0, 0.3333, 0.3537], ["H", 0.1667, 0.6667, 0.331], ["H", 0.3333, 0.0, 0.331], ["H", 0.1667, 0.1667, 0.331], ["H", 0.3333, 0.5, 0.331], ["H", 0.5, 0.8333, 0.331], ["H", 0.5, 0.3333, 0.331], ["H", 0.6667, 0.6667, 0.331], ["H", 0.8333, 0.0, 0.331], ["H", 0.6667, 0.1667, 0.331], ["H", 0.8333, 0.5, 0.331], ["H", 0.0, 0.8333, 0.331], ["H", 0.0, 0.3333, 0.331], ["Si", 0.9999, 0.5051, 0.9993], ["Si", 0.1677, 0.8337, 0.0006], ["Si", 0.0053, 0.0022, 0.0011], ["Si", 0.1626, 0.3324, 0.001], ["Si", 0.3358, 0.6712, 0.0004], ["Si", 0.3316, 0.1654, 0.0012], ["Si", 0.4976, 0.4973, 0.9993], ["Si", 0.6663, 0.8337, 0.9983], ["Si", 0.4999, 0.0038, 0.9984], ["Si", 0.6698, 0.3326, 0.9988], ["Si", 0.8306, 0.6656, 0.0008], ["Si", 0.8336, 0.1639, 0.9984], ["C", 0.1682, 0.668, 0.0129], ["C", 0.3325, 0.9998, 0.0136], ["C", 0.1677, 0.1696, 0.0142], ["C", 0.3328, 0.501, 0.0129], ["C", 0.5015, 0.8363, 0.0126], ["C", 0.501, 0.3331, 0.0123], ["C", 0.6634, 0.6654, 0.0123], ["C", 0.835, 0.9985, 0.0125], ["C", 0.6681, 0.1665, 0.0126], ["C", 0.8332, 0.5007, 0.0133], ["C", 1.0, 0.8324, 0.0134], ["C", 0.9978, 0.3354, 0.0124], ["Si", 0.1669, 0.6669, 0.0533], ["Si", 0.3333, 0.9996, 0.0534], ["Si", 0.1667, 0.1672, 0.0538], ["Si", 0.3335, 0.5003, 0.0533], ["Si", 0.5005, 0.8342, 0.0528], ["Si", 0.5005, 0.3334, 0.053], ["Si", 0.6657, 0.6662, 0.0529], ["Si", 0.8332, 0.9995, 0.0528], ["Si", 0.667, 0.1665, 0.0526], ["Si", 0.8332, 0.4995, 0.0532], ["Si", 0.9999, 0.833, 0.0534], ["Si", 0.9989, 0.3337, 0.0529], ["C", 0.1667, 0.5, 0.0665], ["C", 0.3333, 0.8333, 0.0665], ["C", 0.1667, 1.0, 0.0665], ["C", 0.3333, 0.3333, 0.0665], ["C", 0.5, 0.6667, 0.0665], ["C", 0.5, 0.1667, 0.0665], ["C", 0.6667, 0.5, 0.0665], ["C", 0.8333, 0.8333, 0.0665], ["C", 0.6667, 1.0, 0.0665], ["C", 0.8333, 0.3333, 0.0665], ["C", 0.0, 0.6667, 0.0665], ["C", 0.0, 0.1667, 0.0665], ["Si", 0.1667, 0.5, 0.1066], ["Si", 0.3333, 0.8333, 0.1066], ["Si", 0.1667, 1.0, 0.1066], ["Si", 0.3333, 0.3333, 0.1066], ["Si", 0.5, 0.6667, 0.1066], ["Si", 0.5, 0.1667, 0.1066], ["Si", 0.6667, 0.5, 0.1066], ["Si", 0.8333, 0.8333, 0.1066], ["Si", 0.6667, 1.0, 0.1066], ["Si", 0.8333, 0.3333, 0.1066], ["Si", 0.0, 0.6667, 0.1066], ["Si", 0.0, 0.1667, 0.1066], ["C", 0.1667, 0.6667, 0.12], ["C", 0.3333, 0.0, 0.12], ["C", 0.1667, 0.1667, 0.12], ["C", 0.3333, 0.5, 0.12], ["C", 0.5, 0.8333, 0.12], ["C", 0.5, 0.3333, 0.12], ["C", 0.6667, 0.6667, 0.12], ["C", 0.8333, 0.0, 0.12], ["C", 0.6667, 0.1667, 0.12], ["C", 0.8333, 0.5, 0.12], ["C", 0.0, 0.8333, 0.12], ["C", 0.0, 0.3333, 0.12], ["Si", 0.1667, 0.6667, 0.16], ["Si", 0.3333, 0.0, 0.16], ["Si", 0.1667, 0.1667, 0.16], ["Si", 0.3333, 0.5, 0.16], ["Si", 0.5, 0.8333, 0.16], ["Si", 0.5, 0.3333, 0.16], ["Si", 0.6667, 0.6667, 0.16], ["Si", 0.8333, 0.0, 0.16], ["Si", 0.6667, 0.1667, 0.16], ["Si", 0.8333, 0.5, 0.16], ["Si", 0.0, 0.8333, 0.16], ["Si", 0.0, 0.3333, 0.16], ["C", 1.0, 0.5, 0.1732], ["C", 0.1667, 0.8333, 0.1732], ["C", 0.0, 0.0, 0.1732], ["C", 0.1667, 0.3333, 0.1732], ["C", 0.3333, 0.6667, 0.1732], ["C", 0.3333, 0.1667, 0.1732], ["C", 0.5, 0.5, 0.1732], ["C", 0.6667, 0.8333, 0.1732], ["C", 0.5, 1.0, 0.1732], ["C", 0.6667, 0.3333, 0.1732], ["C", 0.8333, 0.6667, 0.1732], ["C", 0.8333, 0.1667, 0.1732], ["Si", 1.0, 0.5, 0.2133], ["Si", 0.1667, 0.8333, 0.2133], ["Si", 0.0, 0.0, 0.2133], ["Si", 0.1667, 0.3333, 0.2133], ["Si", 0.3333, 0.6667, 0.2133], ["Si", 0.3333, 0.1667, 0.2133], ["Si", 0.5, 0.5, 0.2133], ["Si", 0.6667, 0.8333, 0.2133], ["Si", 0.5, 1.0, 0.2133], ["Si", 0.6667, 0.3333, 0.2133], ["Si", 0.8333, 0.6667, 0.2133], ["Si", 0.8333, 0.1667, 0.2133], ["C", 0.1667, 0.6667, 0.2266], ["C", 0.3333, 0.0, 0.2266], ["C", 0.1667, 0.1667, 0.2266], ["C", 0.3333, 0.5, 0.2266], ["C", 0.5, 0.8333, 0.2266], ["C", 0.5, 0.3333, 0.2266], ["C", 0.6667, 0.6667, 0.2266], ["C", 0.8333, 0.0, 0.2266], ["C", 0.6667, 0.1667, 0.2266], ["C", 0.8333, 0.5, 0.2266], ["C", 0.0, 0.8333, 0.2266], ["C", 0.0, 0.3333, 0.2266], ["H", 0.1667, 0.6667, 0.2493], ["H", 0.3333, 0.0, 0.2493], ["H", 0.1667, 0.1667, 0.2493], ["H", 0.3333, 0.5, 0.2493], ["H", 0.5, 0.8333, 0.2493], ["H", 0.5, 0.3333, 0.2493], ["H", 0.6667, 0.6667, 0.2493], ["H", 0.8333, 0.0, 0.2493], ["H", 0.6667, 0.1667, 0.2493], ["H", 0.8333, 0.5, 0.2493], ["H", 0.0, 0.8333, 0.2493], ["H", 0.0, 0.3333, 0.2493], ["O", 0.243, 0.8218, 0.6916], ["Ti", 0.8699, 0.1329, 0.8824], ["O", 0.8524, 0.1754, 0.6135], ["Ca", 0.827, 0.4865, 0.6434], ["O", 0.4742, 0.157, 0.6923], ["Ca", 0.6785, 0.6808, 0.6406], ["O", 0.78, 0.8551, 0.7837], ["O", 0.7168, 0.235, 0.7267], ["O", 0.8428, 0.1578, 0.9643], ["O", 0.1634, 0.7635, 0.8681], ["O", 0.7927, 0.7457, 0.691], ["O", 0.8293, 0.2667, 0.6637], ["Ti", 0.6781, 0.3604, 0.7012], ["O", 0.4208, 0.1412, 0.7782], ["O", 0.163, 0.8409, 0.6151], ["O", 0.9271, 0.3141, 0.8928], ["Ti", 0.8194, 0.2811, 0.8291], ["Ti", 0.9851, 0.3126, 0.641], ["O", 0.1843, 0.3304, 0.8471], ["O", 0.4918, 0.6021, 0.6785], ["O", 0.3384, 0.6671, 0.9645], ["Ti", 0.2849, 0.0109, 0.695], ["O", 0.5101, 0.3472, 0.8902], ["O", 0.9328, 0.544, 0.7667], ["O", 0.0929, 0.2882, 0.7449], ["Ti", 0.0842, 0.1434, 0.8341], ["O", 0.0115, 0.8442, 0.9236], ["O", 0.9336, 0.9328, 0.8422], ["Ca", 0.3509, 0.5199, 0.8174], ["O", 0.6064, 0.9502, 0.7529], ["O", 0.7081, 0.6265, 0.8343], ["O", 0.0285, 0.17, 0.6611], ["O", 0.6661, 0.3303, 0.6149], ["Ti", 0.6811, 0.0494, 0.7186], ["Ti", 0.6019, 0.782, 0.7662], ["Ca", 0.3308, 0.4887, 0.6419], ["O", 0.3189, 0.1522, 0.9665], ["O", 0.1635, 0.3384, 0.9657], ["O", 0.8382, 0.6593, 0.6157], ["Ti", 0.3132, 0.4949, 0.9497], ["O", 0.8292, 0.664, 0.9657], ["Ca", 0.296, 0.2304, 0.7542], ["Ti", 0.1759, 0.9937, 0.9442], ["O", 0.6647, 0.8345, 0.9638], ["O", 0.7552, 0.2089, 0.7938], ["O", 0.0016, 0.4802, 0.6162], ["O", 0.5035, 0.4994, 0.6157], ["Ti", 0.2034, 0.4671, 0.7592], ["O", 0.8886, 0.1591, 0.8415], ["Ca", 0.7262, 0.4852, 0.87], ["Ti", 0.8355, 0.7851, 0.8169], ["Ca", 0.1879, 0.7026, 0.6427], ["O", 0.1014, 0.1308, 0.7962], ["O", 0.0338, 0.0116, 0.9665], ["Ti", 0.0333, 0.6014, 0.7987], ["O", 0.6199, 0.4437, 0.7281], ["O", 0.8755, 0.4889, 0.6989], ["O", 0.2735, 0.0773, 0.9116], ["Ca", 0.0726, 0.9127, 0.8785], ["O", 0.8591, 0.0749, 0.7203], ["O", 0.2224, 0.0974, 0.8471], ["O", 0.1508, 0.3058, 0.6152], ["O", 0.6764, 0.3354, 0.9645], ["Ca", 0.3976, 0.7213, 0.7031], ["O", 0.1612, 0.8315, 0.9647], ["O", 0.175, 0.0146, 0.7244], ["O", 0.5875, 0.9418, 0.689], ["O", 0.125, 0.4662, 0.6642], ["O", 0.9937, 0.992, 0.6135], ["Ca", 0.2672, 0.2863, 0.888], ["O", 0.6753, 0.2672, 0.8494], ["Ca", 0.4836, 0.1951, 0.6417], ["Ti", 0.6232, 0.6009, 0.7028], ["O", 0.5006, 0.0173, 0.6168], ["Ca", 0.8477, 0.3278, 0.937], ["Ca", 0.8605, 0.9817, 0.9378], ["O", 0.4464, 0.9689, 0.8398], ["Ca", 0.1232, 0.5192, 0.8772], ["O", 0.9996, 0.5271, 0.9643], ["Ca", 0.5198, 0.8725, 0.9361], ["Ca", 0.9775, 0.9895, 0.6949], ["Ca", 0.1977, 0.9767, 0.7984], ["Ca", 0.0455, 0.6696, 0.724], ["O", 0.3321, 0.6615, 0.6164], ["O", 0.327, 0.6458, 0.8516], ["O", 0.8805, 0.5474, 0.9129], ["Ti", 0.9617, 0.6657, 0.942], ["O", 0.6721, 0.8475, 0.6157], ["O", 0.7167, 0.0166, 0.9049], ["O", 0.198, 0.5799, 0.73], ["O", 0.0122, 0.1004, 0.894], ["O", 0.4906, 0.0058, 0.9645], ["Ti", 0.2957, 0.7884, 0.8415], ["Ca", 0.6748, 0.0205, 0.6424], ["Ca", 0.4985, 0.3039, 0.9372], ["O", 0.3078, 0.1738, 0.6143], ["O", 0.3574, 0.4526, 0.7703], ["Ca", 0.6782, 0.3387, 0.7667], ["O", 0.9407, 0.4831, 0.8307], ["O", 0.9769, 0.7547, 0.8037], ["Ca", 0.5117, 0.9993, 0.7936], ["O", 0.1917, 0.0466, 0.6658], ["O", 0.4741, 0.4829, 0.9636], ["O", 0.2238, 0.7759, 0.8041], ["O", 0.1377, 0.495, 0.7931], ["O", 0.4782, 0.7441, 0.7931], ["Ca", 0.444, 0.1377, 0.8669], ["Ti", 0.1327, 0.1226, 0.6343], ["Ca", 0.9044, 0.1164, 0.7708], ["O", 0.2832, 0.4829, 0.913], ["O", 0.6316, 0.4456, 0.6724], ["O", 0.5627, 0.6803, 0.7324], ["Ca", 0.9891, 0.345, 0.7041]]}, "definitions": "The barrier for holes is the channel's valence edge less the insulator's, and that for electrons is the insulator's conduction edge less the channel's. By our own rule, the glass's valence edge passes over one filled level for every 20 anions, which in oxides usually puts it 0.2 to 0.7 eV under the highest, and with nitrogen can put it further. Its conduction edge passes over up to as many empty levels that are spread over fewer than ten atoms.", "run_times": ["r²SCAN and HSE06 on the channel's crystal (8 atoms): 8 s on 16 vCPUs (Intel Xeon).", "melt, quench and vibrations of the glass with PET-MAD, 6 runs (108 atoms): 1,828 to 1,943 s each on 4 vCPUs (AMD EPYC).", "r²SCAN relaxation of the glass in the DFT code, 6 runs (108 atoms): 170 to 753 s each on 16 vCPUs (AMD EPYC, Intel Xeon).", "levels of the glass in the DFT code, once with HSE06 and twice with dielectric-dependent PBE0, 6 runs (108 atoms): 351 to 775 s each on 16 vCPUs (AMD EPYC, Intel Xeon).", "melt and quench of the insulator on the channel with PET-MAD, 10 runs (281 atoms): 707 to 1,510 s each on 16 vCPUs (AMD EPYC, Intel Xeon).", "r²SCAN relaxation of the stack in the DFT code, 10 runs (377 atoms): 262 to 895 s each on 16 vCPUs (AMD EPYC, Intel Xeon)."]}